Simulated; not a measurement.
{"material": "amorphous Si₈₃H₁₀N₇ at 2.344 g/cm³", "family": "covalent amorphous films", "design": {"base": "Si", "second": "H", "second_percent": 10, "third": "N", "third_percent": 7, "fourth": null, "fourth_percent": 0, "packing": 100}, "nominal_atomic_percent": {"H": 10.0, "N": 7.0, "Si": 83.0}, "method": "One cell of this glass, which learned potentials quenched from the melt and DFT then relaxed. One cell's values scatter about the glass's. Springs hindered gas molecules from forming while it was hot, and where there is Si they also hinder any O from bonding to C or H. The density is an input. So fast a quench leaves far more dangling bonds than a real film has, and the composition may really crystallise or unmix. VASP then calculated the cells in r²SCAN+rVV10 at one k-point, without spin. A cell counts as relaxed if no force is over 0.15 eV/Å. A learned potential proposes how the ions follow a strain or a field, and directions in which it slides are pinned. That can leave one cell's modulus a fifth too high. The moduli are Voigt's averages, an upper bound. Neighbours are counted within 0.4 Å of the sum of their covalent radii but not across four-membered rings, and their means are over the atoms other than hydrogen. The mean bond length averages each kind of bond's median, and leaves out bonds to hydrogen. The formation energy is from the elements' crystals and molecules, whose runs had their own cutoff and k-meshes, with no correction. The electrons' responses are plain r²SCAN's. The spectrum is of independent electrons on a finer mesh, with the empty bands raised by HSE06's shift. The index is at 633 nm, from ε∞ in a finite field, with that spectrum's dispersion. A defect's absorption can pull a cell's index below √ε∞.", "check_against_measurements": {"summary": "Against measurements on deposited films, at their measured densities, this method's mean error, and its root-mean-square error in a change, were: Young's modulus 15% high and 31% (9 cases, and 4 with no value); index 31% high and 76% (10 cases, and 7 with no value); dielectric constant κ 4% low and 23% (13 cases, and 1 with no value). Over amorphous materials of all sorts, they were 1% high and 2% for 50 bond lengths, and 1% high and 13% for 53 coordination numbers. The index did no better than predicting no change. No formation energy or thermal conductivity was compared.", "properties": {"Young's modulus": {"bar": "missed, with an error in a change of 31%, against a bar of 22% and 143% for predicting no change", "least_change_taken_as_resolved": "37%"}, "dielectric constant κ": {"bar": "missed, with an error in a change of 23%, against a bar of 15% and 40% for predicting no change", "least_change_taken_as_resolved": "27%"}, "mean bond length": {"bar": "missed, with an error in a change of 2.7% among films, against a bar of 2% and 22% for predicting no change", "least_change_taken_as_resolved": "4%"}, "mean coordination number": {"bar": "missed, with an error in a change of 13% (15% among films), against a bar of 10% and 69% for predicting no change", "least_change_taken_as_resolved": "17%"}}, "failed": {"refractive index": "an error in a change of 76%, against a bar of 3.5% and 18% for predicting no change"}}, "atoms_in_the_cell": {"H": 11, "N": 7, "Si": 88}, "density_g_per_cm3": 2.344, "youngs_modulus_gpa": 113.724, "mean_coordination": 3.958, "mean_bond_length_angstrom": 2.287, "formation_energy_ev_per_atom": 0.142, "pressure_gpa": 0.931, "bulk_modulus_gpa": 77.833, "shear_modulus_gpa": 45.255, "failures": [], "structure_from_the_learned_potential": {"cubic_cell_side_angstrom": 12.228, "positions_angstrom": {"H": [[3.046, 1.822, 7.181], [5.684, 10.246, 5.295], [4.486, 10.835, 0.134], [6.936, 0.921, 8.327], [7.852, 12.176, 2.288], [3.787, 10.547, 4.102], [8.201, 9.987, 0.738], [6.133, 10.633, 1.537], [7.336, 10.001, 2.809], [8.293, 4.118, 0.071], [0.864, 7.192, 6.065]], "N": [[9.475, 8.496, 3.138], [10.734, 6.06, 6.547], [11.457, 6.87, 3.995], [9.767, 5.499, 2.52], [11.124, 8.918, 5.75], [8.686, 8.114, 7.254], [8.565, 6.613, 4.88]], "Si": [[0.487, 1.506, 1.416], [0.174, 6.788, 2.499], [2.624, 8.988, 1.995], [4.437, 2.383, 7.206], [10.855, 4.117, 9.377], [9.218, 11.366, 7.399], [2.689, 9.922, 7.747], [11.201, 7.385, 9.766], [5.852, 8.959, 6.055], [4.985, 3.197, 5.075], [3.401, 6.218, 6.581], [0.734, 3.353, 6.384], [10.783, 5.797, 1.098], [3.002, 10.885, 0.816], [8.58, 4.553, 9.339], [6.722, 4.817, 2.037], [0.077, 2.084, 11.478], [9.957, 9.544, 4.508], [3.434, 8.494, 6.023], [1.597, 5.336, 11.418], [5.886, 0.568, 7.315], [3.116, 5.282, 0.949], [2.383, 4.161, 9.571], [12.053, 11.08, 10.741], [7.356, 4.95, 7.37], [5.608, 7.946, 12.034], [4.166, 7.293, 1.557], [8.86, 10.471, 9.77], [10.638, 1.912, 8.564], [7.333, 3.226, 5.507], [8.148, 3.098, 3.179], [11.004, 11.636, 4.167], [2.773, 0.801, 4.128], [1.803, 5.142, 2.832], [8.726, 1.085, 1.866], [2.627, 0.709, 1.822], [1.129, 11.464, 4.788], [7.734, 8.579, 2.792], [10.858, 4.284, 5.748], [4.581, 11.202, 8.396], [7.905, 3.26, 11.13], [7.034, 11.777, 10.861], [8.929, 6.706, 10.073], [2.534, 8.758, 9.851], [6.025, 10.267, 0.111], [5.115, 1.221, 3.784], [8.319, 9.536, 6.259], [8.581, 1.091, 11.744], [11.041, 9.603, 9.278], [5.622, 3.214, 10.913], [4.587, 3.93, 8.984], [1.605, 5.127, 7.63], [0.25, 3.338, 2.806], [10.273, 4.063, 3.445], [9.348, 0.542, 5.488], [11.21, 10.139, 7.057], [5.235, 5.96, 8.133], [5.238, 0.982, 11.356], [1.876, 2.937, 4.447], [0.552, 1.419, 7.798], [9.31, 9.589, 12.02], [0.897, 7.54, 11.119], [0.547, 8.598, 1.057], [2.57, 9.68, 4.198], [4.74, 1.632, 1.42], [11.707, 4.327, 11.612], [3.449, 0.303, 10.052], [1.725, 1.929, 9.773], [11.701, 5.868, 8.116], [7.32, 6.946, 1.064], [11.295, 10.427, 0.627], [4.684, 7.671, 9.803], [10.621, 0.758, 10.609], [9.754, 6.845, 3.601], [8.908, 6.536, 6.573], [5.302, 6.125, 3.368], [8.056, 8.477, 8.86], [11.712, 7.333, 5.601], [2.161, 10.827, 10.914], [6.912, 7.364, 4.583], [9.315, 7.255, 12.224], [10.916, 0.115, 1.994], [4.964, 3.878, 0.811], [0.946, 11.397, 7.064], [9.458, 2.595, 6.613], [6.959, 0.837, 5.252], [3.564, 5.026, 4.548], [5.838, 9.18, 8.478]]}}, "structure_relaxed_by_dft": {"cubic_cell_side_angstrom": 12.228, "positions_angstrom": {"H": [[3.101, 1.731, 7.158], [5.562, 10.328, 5.334], [4.462, 10.796, 0.039], [7.018, 0.953, 8.314], [7.902, 12.161, 2.299], [3.789, 10.511, 4.082], [8.133, 9.943, 0.831], [6.06, 10.634, 1.552], [7.18, 9.948, 2.9], [8.322, 4.093, 0.081], [0.91, 7.199, 6.031]], "N": [[9.419, 8.528, 3.175], [10.766, 6.062, 6.515], [11.459, 6.935, 3.963], [9.769, 5.525, 2.51], [11.146, 8.933, 5.752], [8.718, 8.154, 7.238], [8.576, 6.606, 4.889]], "Si": [[0.508, 1.547, 1.387], [0.147, 6.843, 2.459], [2.626, 8.959, 2.002], [4.468, 2.35, 7.186], [10.878, 4.118, 9.342], [9.314, 11.398, 7.418], [2.739, 9.919, 7.721], [11.174, 7.394, 9.715], [5.898, 9.045, 6.062], [5.043, 3.154, 5.038], [3.399, 6.201, 6.558], [0.767, 3.355, 6.412], [10.761, 5.836, 1.067], [2.995, 10.857, 0.805], [8.598, 4.523, 9.34], [6.72, 4.805, 2.064], [0.065, 2.117, 11.456], [9.929, 9.569, 4.559], [3.472, 8.455, 6.009], [1.603, 5.369, 11.392], [5.959, 0.567, 7.31], [3.106, 5.268, 0.943], [2.398, 4.15, 9.58], [12.019, 11.08, 10.749], [7.355, 5.032, 7.408], [5.593, 7.931, 12.029], [4.177, 7.262, 1.568], [8.786, 10.384, 9.789], [10.633, 1.897, 8.528], [7.35, 3.294, 5.591], [8.177, 3.093, 3.211], [11.021, 11.652, 4.158], [2.757, 0.781, 4.099], [1.76, 5.191, 2.807], [8.743, 1.092, 1.851], [2.623, 0.71, 1.798], [1.132, 11.441, 4.789], [7.658, 8.551, 2.866], [10.911, 4.302, 5.729], [4.652, 11.202, 8.406], [7.918, 3.24, 11.138], [7.011, 11.772, 10.846], [8.924, 6.692, 10.069], [2.52, 8.768, 9.819], [6.026, 10.254, 0.119], [5.109, 1.101, 3.793], [8.276, 9.613, 6.271], [8.59, 1.062, 11.729], [10.992, 9.62, 9.284], [5.623, 3.196, 10.92], [4.601, 3.894, 8.972], [1.633, 5.125, 7.648], [0.278, 3.34, 2.839], [10.296, 4.085, 3.435], [9.401, 0.572, 5.508], [11.269, 10.132, 7.078], [5.209, 5.947, 8.149], [5.225, 0.976, 11.377], [1.918, 2.922, 4.484], [0.549, 1.392, 7.78], [9.233, 9.623, 12.057], [0.869, 7.561, 11.06], [0.539, 8.635, 1.016], [2.562, 9.636, 4.214], [4.755, 1.614, 1.443], [11.697, 4.366, 11.591], [3.443, 0.299, 10.054], [1.723, 1.929, 9.755], [11.729, 5.873, 8.099], [7.3, 6.949, 1.098], [11.249, 10.442, 0.637], [4.654, 7.647, 9.814], [10.628, 0.778, 10.582], [9.744, 6.875, 3.605], [8.936, 6.574, 6.579], [5.281, 6.076, 3.422], [8.006, 8.419, 8.829], [11.753, 7.36, 5.573], [2.139, 10.829, 10.905], [6.875, 7.316, 4.67], [9.269, 7.283, 12.217], [10.943, 0.145, 1.982], [4.962, 3.863, 0.829], [0.994, 11.373, 7.073], [9.469, 2.652, 6.591], [6.999, 0.885, 5.221], [3.497, 4.978, 4.533], [5.817, 9.149, 8.487]]}}, "run_times": ["melt and quenches on learned NEPs in LAMMPS, and an anneal on PET-MAD-S 1.6, 6 runs (106 to 107 atoms): 2,936 to 5,071 s each on 4 vCPUs (AMD EPYC, Intel Xeon).", "r²SCAN+rVV10 relaxation in VASP, 6 runs (106 to 107 atoms): 636 to 1,157 s each on 16 vCPUs (AMD EPYC).", "r²SCAN response to a field in VASP, 2 runs (106 to 107 atoms): 1,621 to 2,206 s each on 16 vCPUs (AMD EPYC).", "r²SCAN+rVV10 force constants in VASP, 2 runs (106 to 107 atoms): 737 to 978 s each on 16 vCPUs (AMD EPYC, Intel Xeon).", "r²SCAN+rVV10 elastic constants in VASP, 6 runs (106 to 107 atoms): 817 to 1,553 s each on 16 vCPUs (AMD EPYC, Intel Xeon).", "HSE06 levels in VASP, 4 runs (106 to 107 atoms): 113 to 170 s each on 16 vCPUs (Intel Xeon).", "r²SCAN optical spectrum in VASP, 4 runs (106 to 107 atoms): 535 to 743 s each on 16 vCPUs (Intel Xeon).", "r²SCAN response to a field in VASP, with no result, 2 runs: 104 to 137 s each on 16 vCPUs (AMD EPYC, Intel Xeon)."]}